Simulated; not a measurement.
{"film": "amorphous In–Ga–Zn oxide (In:Ga:Zn = 4:1:1)", "defect": "an oxygen vacancy", "method": "Plane-wave PAW DFT in VASP 6.6.1, with the potentials In_d, Ga_d_GW, Zn, O and H, at 450 eV, in a periodic amorphous cell of about 72 metal atoms, made self-consistent at the one k-point (¼, ¼, ¼). Each run begins with a rough one in PBEsol, which in a charged cell gives a BRMIX warning, as it starts from neutral atoms. Every run is a single point at a structure that r²SCAN relaxed in our DFT code, in a cell that a learned potential had quenched. A defect's structure is a minimum from a search about one site. It needn't be the lowest there, nor its charge the stable one. The cell has one defect for about 100 O, and a uniform background cancels any charge. Its O are matched to the perfect film's by the least movement, which also names any vacant site, and a distance from the defect is from the nearest of that site and its H. The O K edge is the absorption of X-rays by one O's 1s electron, in the dipole approximation, as the mean of three polarisations. The cell is made self-consistent, without spin, with a whole 1s electron or half of one taken from that O and from the cell, in the meta-GGA r²SCAN or LAK. With that density held, the empty levels are found at four special k-points. A line's energy is its level, plus the cost in total energy of the whole hole in the same functional, plus one constant for each method, which puts crystalline ZnO's highest peak at 537.6 eV, the median of seven published spectra, which span 1.1 eV. Lines are Gaussians, 1 eV wide at half height, and there are no vibrations or excitations of a second electron. Everything is for 528 to 548 eV. The edge is where the cross-section first reaches 0.25 Mb, the mean energy is weighted by it, and a peak is a maximum that stands out by 3% of the highest. An initial-state shift is the depth of r²SCAN's 1s level with no hole, less the mean in the perfect cell. For that, the levels of the half of the atoms that lie furthest from the defect are aligned with the perfect cell's. The O is the hydroxyl's, or at a vacancy the one within 4 Å whose level the vacancy changes most, up or down. It's compared with the O at the same site of the perfect film. A film's spectrum would be the mean over all its O. In, Ga and Zn count as bonded to O within 2.65, 2.35 and 2.5 Å, and to H within 2.45, 2.2 and 2.25, and H to O within 1.3.", "film's_making": "The film is modelled by 7 cubic, periodic and stoichiometric cells of 174 atoms, with no surface and no hydrogen of their own. A learned potential cooled each from a melt, at 10 K/ps from 1,900 to 700 K, at no pressure. 1 more of this film's cells was dropped for beginning to crystallise. r²SCAN relaxed the cells to zero pressure, though a cube keeps a shear stress of about 1 GPa, and aged them: it put a vacancy (neutral, and +2) or a proton at each O, or a hydride beside each metal atom, relaxed, undid that and relaxed again, and kept any form that was over 0.04 eV lower with no O–O or metal–metal bond. A wider search can still find lower ones. A sputtered or ALD film isn't made so, and its structure may differ.", "known_errors": "At three sites in r²SCAN with a whole hole, a 3×3×3 mesh in place of the four k-points changed the cross-section by 1% on average, and moved the edge and peaks by at most 0.1 eV, though a faint peak can come or go. No larger cell was tried, and no second code has repeated a spectrum.", "lab_check": "Six measured peaks of crystalline β-Ga₂O₃, In₂O₃ and Mg(OH)₂ were compared with our nearest ones. On the scale that we had fixed beforehand, from the highest peaks of ZnO and MgO, r²SCAN's with a whole hole were 1.0 eV off on average, or 30% of the peaks' spacing, which misses our bar of 15%. That matched different peaks of MgO, so after seeing the spectra we set the scale here on ZnO alone. On it the miss is 0.5 eV (15%) with a whole hole in either functional, which is no fresh test. Half a hole does as well on the oxides, but gives no separate first peak in the hydroxide. The heights weren't checked, and we found no measured spectrum of a film like these or of a defect.", "series": "O K edges: oxygen vacancies in amorphous In–Ga–Zn oxide (In:Ga:Zn = 4:1:1)", "cell": {"name": "cell 6, site 143", "atoms_with_no_defect": "In48 Ga12 Zn12 O102", "side_Å": 13.17, "film's_density_g/cm³": 6.37}, "charge": "0", "metals_about_the_vacant_site_in_the_perfect_film": "In3Zn2", "atoms_within_4_Å_of_the_defect_or_described_below,_by_their_numbers_in_this_cell,_xyz_in_Å": "the vacant site: 0.00 0.00 0.00; In 1: -1.34 0.51 -0.52; In 30: 0.91 -1.43 1.57; In 44: 0.51 2.04 1.13; Zn 65: 2.08 -0.11 -1.18; Zn 69: -0.64 -2.13 -1.15; O 147: 1.95 1.82 -0.47; O 78: 1.27 0.52 2.34; O 77: 0.90 -1.47 -2.15; O 143: -2.00 -0.91 -1.98; O 72: -0.20 -2.91 0.58; O 107: 2.64 -1.41 0.22; O 132: -0.82 2.86 -0.39; O 155: 0.12 1.25 -3.01; O 161: -0.82 -1.27 3.09; O 94: -3.18 1.34 0.05; O 90: -1.12 2.14 2.58; In 11: 0.79 2.94 -1.93; In 33: -0.53 -0.70 -3.65; In 26: -0.35 0.61 3.91; Ga 59: -2.89 2.03 1.86", "about_this_form": ["In r²SCAN this form's highest filled level lies 0.3 to 0.7 eV under the conduction edge. "], "O": "atom 78", "is": "the most changed O within 4 Å", "neighbours_(and_how_many_O_each_metal_has)": "In at 2.09 Å (5 O), In at 2.10 Å (5 O), In at 2.13 Å (5 O), In at 2.26 Å (5 O)", "from_the_defect_Å": 2.72, "in_the_perfect_film": "In at 2.06 Å (5 O), In at 2.10 Å (6 O), In at 2.15 Å (6 O), In at 2.23 Å (5 O)", "moved_from_there_Å": 0.1, "initial-state_shift_in_r²SCAN_eV": 0.69, "of_which_the_change_from_the_perfect_film_eV": 0.34, "absorption_in_the_perfect_film": {"cross-section_in_Mb_at_every_0.5_eV_from_528_eV": {"r²SCAN, whole hole": "0.00 0.00 0.00 0.00 0.00 0.00 0.02 0.07 0.20 0.47 0.77 0.94 1.04 1.05 0.90 0.72 0.56 0.47 0.51 0.58 0.64 0.78 0.91 0.91 0.83 0.73 0.64 0.52 0.41 0.36 0.32 0.29 0.27 0.25 0.24 0.27 0.30 0.32 0.31 0.29 0.26", "r²SCAN, half a hole": "0.00 0.00 0.00 0.00 0.00 0.02 0.05 0.12 0.25 0.48 0.73 0.88 1.02 1.12 1.05 0.83 0.62 0.59 0.61 0.59 0.67 0.90 1.08 1.14 1.08 0.95 0.81 0.67 0.58 0.50 0.43 0.38 0.33 0.30 0.31 0.34 0.36 0.36 0.33 0.30 0.29", "LAK, whole hole": "0.00 0.00 0.00 0.00 0.00 0.01 0.03 0.08 0.22 0.48 0.74 0.89 1.00 1.03 0.90 0.72 0.55 0.46 0.50 0.56 0.62 0.76 0.87 0.86 0.77 0.68 0.61 0.51 0.40 0.35 0.32 0.28 0.27 0.25 0.25 0.27 0.30 0.32 0.31 0.29 0.26"}, "peaks_in_eV_(and_Mb)": {"r²SCAN, whole hole": "534.3 (1.06), 539.2 (0.92), 546.6 (0.32)", "r²SCAN, half a hole": "534.5 (1.12), 539.5 (1.14), 546.2 (0.36)", "LAK, whole hole": "534.4 (1.03), 539.2 (0.88), 546.6 (0.32)"}, "edge_eV": {"r²SCAN, whole hole": 532.12, "r²SCAN, half a hole": 531.99, "LAK, whole hole": 532.08}, "mean_energy_eV": {"r²SCAN, whole hole": 538.44, "r²SCAN, half a hole": 538.67, "LAK, whole hole": 538.44}}, "absorption_with_the_defect": {"cross-section_in_Mb_at_every_0.5_eV_from_528_eV": {"r²SCAN, whole hole": "0.00 0.00 0.00 0.00 0.00 0.01 0.03 0.11 0.31 0.70 1.05 1.07 0.85 0.79 0.80 0.68 0.50 0.40 0.44 0.53 0.59 0.67 0.80 0.89 0.84 0.79 0.71 0.55 0.40 0.34 0.32 0.30 0.28 0.26 0.26 0.29 0.33 0.35 0.34 0.31 0.27", "r²SCAN, half a hole": "0.00 0.00 0.00 0.00 0.01 0.03 0.08 0.20 0.43 0.72 0.98 1.07 0.97 0.97 0.95 0.77 0.54 0.51 0.56 0.58 0.60 0.74 0.96 1.05 1.08 1.03 0.87 0.66 0.53 0.47 0.43 0.38 0.33 0.31 0.34 0.37 0.39 0.39 0.36 0.31 0.29", "LAK, whole hole": "0.00 0.00 0.00 0.00 0.00 0.01 0.04 0.12 0.34 0.71 1.02 1.01 0.81 0.77 0.78 0.65 0.50 0.40 0.43 0.51 0.57 0.65 0.78 0.85 0.78 0.73 0.68 0.53 0.38 0.33 0.32 0.30 0.28 0.26 0.26 0.29 0.33 0.35 0.34 0.31 0.27"}, "peaks_in_eV_(and_Mb)": {"r²SCAN, whole hole": "533.2 (1.11), 539.5 (0.89), 546.5 (0.35)", "r²SCAN, half a hole": "533.4 (1.08), 539.9 (1.08), 546.2 (0.39)", "LAK, whole hole": "533.2 (1.06), 539.4 (0.85), 546.5 (0.35)"}, "edge_eV": {"r²SCAN, whole hole": 531.89, "r²SCAN, half a hole": 531.64, "LAK, whole hole": 531.84}, "mean_energy_eV": {"r²SCAN, whole hole": 538.43, "r²SCAN, half a hole": 538.53, "LAK, whole hole": 538.43}}, "change_from_the_perfect_film_eV": {"edge": {"r²SCAN, whole hole": -0.23, "r²SCAN, half a hole": -0.35, "LAK, whole hole": -0.24}, "mean energy": {"r²SCAN, whole hole": -0.01, "r²SCAN, half a hole": -0.14, "LAK, whole hole": -0.01}}, "run_times": ["r²SCAN ground state, with core levels and field gradients, in VASP, 2 runs (173 to 174 atoms): 421 to 996 s each on 16 vCPUs (AMD EPYC).", "r²SCAN single point with a core hole, and its absorption at that density, in VASP, 2 runs (173 to 174 atoms): 2,661 to 3,350 s each on 16 vCPUs (AMD EPYC, Intel Xeon).", "r²SCAN single point with half a core hole, and its absorption at that density, in VASP, 2 runs (173 to 174 atoms): 1,873 to 2,366 s each on 16 vCPUs (AMD EPYC, Intel Xeon).", "LAK single point with a core hole, and its absorption at that density, in VASP, 2 runs (173 to 174 atoms): 1,922 to 2,568 s each on 16 vCPUs (AMD EPYC).", "LAK ground state, with core levels and field gradients, in VASP, 2 runs (173 to 174 atoms): 721 to 887 s each on 16 vCPUs (AMD EPYC, Intel Xeon)."]}